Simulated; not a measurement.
{"formula": "YRuAl5", "space_group": "P4/mmm", "property": "Mössbauer parameters", "of": {"nucleus": "99Ru"}, "method": {"name": "r²SCAN", "program": "dft", "known_error": "In our tests its isomer shifts missed 11 measured ones by 0.06 mm/s on average, of a range of 1.9."}, "notes": ["The parameters are for atoms at rest. Velocities are for the γ ray of 89.4 keV. The coupling is eQVzz, for the excited level's tabulated quadrupole moment Q of +231 mb (Stone, IAEA, INDC(NDS)-0833, 2021).", "The isomer shift is against Ru metal, from the density at the nucleus by a straight line that is fitted to the measured shifts of 11 sites. Four of those are complex ions, which we calculated in salts of our own choice. We haven't compared this nucleus's calculated couplings with measured ones."], "caution": "Some of these results are doubtful; see the notes after them.", "values": {"sites": {"Ru": {"isomer_shift_mm_per_s": -0.17, "quadrupole_coupling_mm_per_s": -0.04, "Vzz_1e21_V_per_m2": -0.5, "asymmetry": 0, "Vzz_axis": "along c"}}}, "structure": {"cell": {"a": 4.272, "c": 6.932}, "sites": [["Y", "1a", 0, 0, 0], ["Ru", "1b", 0, 0, 0.5], ["Al", "1c", 0.5, 0.5, 0], ["Al", "4i", 0, 0.5, 0.3084]], "relaxed_in": "r²SCAN", "starting_structure": "a calculated one from the Open Quantum Materials Database"}, "ground_state": {"method": "r²SCAN", "program": "dft", "energy_above_hull_meV_per_atom": 52, "magnetic_order": "none"}, "notes_on_the_results": {"notes": ["At Ru, a coarser mesh of k-points changes the quadrupole coupling by 0.01 mm/s.", "By Löwdin's projections, Ru's d orbitals hold 7.75 electrons, and dxy + dx²−y² − (dxz + dyz)/2 − dz² is +0.05, with z along the axis of Vzz. These counts move charge from anions to cations, so they compare only between sites with like neighbours, and to about 0.03 electron. A positive imbalance makes Vzz more positive, but uneven p orbitals, which aren't counted, often outweigh it."]}, "run_times": {"this_property": ["r²SCAN single point with electric field gradients (7 atoms, 3,072 k-points): 5 s on 16 vCPUs (AMD EPYC).", "r²SCAN single point with electric field gradients (7 atoms, 1,452 k-points): 12 s on 4 vCPUs (AMD EPYC).", "r²SCAN single point (7 atoms, 640 k-points): 8 s on 4 vCPUs (AMD EPYC).", "Together these used 2.7 vCPU-minutes."]}}